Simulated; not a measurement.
{"formula": "Tb3OsO7", "space_group": "Cmcm", "property": "lattice thermal conductivity", "of": {"temperature_K": 300}, "method": {"name": "harmonic phonons by finite displacements in r²SCAN", "program": "Our DFT code for the forces and phonopy 4.13 for the interpolation, with our own scripts for the force constants and sums", "known_error": "In our tests of r²SCAN, 11 of 136 crystals with a measured structure had an imaginary mode, and in 7 crystals whose lowest mode was at 20i to 73i cm⁻¹, VASP's lay within 9 cm⁻¹ of it."}, "notes": ["Its magnetic state has less symmetry than its space group, as has any distortion that comes with it, which can split modes, and where it makes two kinds of one named point, the softer is listed.", "Wavevectors q are in the reciprocal axes of the conventional cell.", "Our tests of these vibrations against measurement had no crystal with a partly filled 4f shell in the core.", "The values leave out spin–orbit coupling.", "The remaining notes are on the crystal's structure and ground state.", "Tb is calculated as trivalent, with its 4f electrons held in the core, so their moment and levels are left out. Its PAW file is pslibrary's, regenerated with an added f projector that was set by agreement with VASP.", "Tb's filled 4f level can really lie above the anions' bands, and narrow the gap greatly.", "With spin–orbit coupling a gap in r²SCAN is usually too narrow, so it needn't be nearer the real one than the gap without.", "The ground state's values with spin–orbit coupling are our DFT code's without it, plus the changes that VASP finds in r²SCAN, since our DFT code can't add it with our PAW files that hold 4f electrons in the core.", "The magnetic orders were compared without spin–orbit coupling, which is strong on Os, and can change which is lowest.", "r²SCAN can choose the wrong magnetic order, or give one to a crystal that really has none."], "caution": "Some of these results are doubtful; see the notes after them.", "values": {"conductivity_W_per_m_K": null}, "structure": {"cell": {"a": 10.518, "b": 7.318, "c": 7.378}, "sites": [["Tb", "4a", 0, 0, 0], ["Tb", "8g", 0.2268, 0.2943, 0.25], ["Os", "4b", 0, 0.5, 0], ["O", "4c", 0, 0.4207, 0.25], ["O", "8g", 0.1329, 0.023, 0.25], ["O", "16h", 0.1274, 0.308, 0.5358]], "relaxed_in": "r²SCAN", "starting_structure": "a calculated one from the Materials Project"}, "ground_state": {"method": "r²SCAN", "program": "our DFT code", "energy_above_hull_meV_per_atom": 0, "magnetic_order_without_4f_moments": "antiferromagnetic"}, "notes_on_the_results": {"notes": ["No conductivity was calculated, since the Boltzmann equation needs every phonon to be real.", "There are imaginary modes at 6 of the 8 wavevectors that were calculated. The lowest calculated mode is 50i cm⁻¹ at the zone-boundary point q = (1, 0, 0). It has 92% of its kinetic energy on Tb, and moves the atoms mostly along b. Tb moves furthest. So the crystal would distort at 0 K, unless zero-point motion prevents it. Heat can make such a structure stable, which harmonic phonons can't show.", "The remaining notes are on the crystal's structure and ground state.", "The ground state's band edges weren't searched for again with spin–orbit coupling, so its gap with that may be too wide.", "Without a U, the gap in r²SCAN of a compound with moments on an open d shell can be several times too narrow."]}, "run_times": {"this_property": ["Our DFT code, r²SCAN single point, 176 runs (spin-polarised): from 1.8 min (44 atoms, 64 k-points) to 7.2 min (88 atoms, 32 k-points) on 16 vCPUs (AMD EPYC), summing to 11 h.", "Our DFT code, PBEsol+U single point, 2 runs (44 atoms, spin-polarised): 20 s (24 k-points) and 42 s (72 k-points) on 16 vCPUs (AMD EPYC).", "Our DFT code, PBEsol+U relaxation (44 atoms, 24 k-points, spin-polarised, 6 steps): 94 s on 16 vCPUs (AMD EPYC).", "Our DFT code, PBEsol+U single point with band energies, 3 runs (44 atoms, 72 k-points, spin-polarised): from 42 s (bands at 8 k-points) to 88 s (bands at 74 k-points) on 16 vCPUs (AMD EPYC), summing to 3.2 min.", "Our DFT code, PBEsol+U DFPT permittivity and Born charges with their ground state (44 atoms, 48 k-points, 192-point k-mesh for the field's response in a reduced basis, spin-polarised): 14 min on 32 vCPUs (AMD EPYC).", "phonopy, phonon spectrum and thermal properties from given force constants (22 atoms): 6 s on 4 vCPUs (AMD EPYC).", "phonopy, phonon density of states from given force constants (22 atoms): 3 s on 4 vCPUs (AMD EPYC).", "Together these used 188 vCPU-hours."]}}